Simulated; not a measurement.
{"formula": "BaMg2H6", "space_group": "P4/mmm", "property": "band gap", "method": {"name": "HSE06, without phonons or spin–orbit coupling, but for the values that name the coupling", "program": "dft", "known_error": "In our tests on 150 semiconductors to which it gave 1 to 4 eV, HSE06 missed the measured gap by 0.3 eV on average, and was up to about 1 eV too narrow in ionic ones."}, "values": {"band_gap_eV": 3.48, "gap_type": "indirect", "valence_top_at": "Γ", "conduction_bottom_at": "M", "least_direct_gap_eV": 3.89, "least_direct_gap_at": "X", "band_gap_with_spin_orbit_eV": 3.48}, "structure": {"cell": {"a": 3.873, "c": 8.284}, "sites": [["Ba", "1a", 0, 0, 0], ["Mg", "2h", 0.5, 0.5, 0.283], ["H", "1c", 0.5, 0.5, 0], ["H", "1d", 0.5, 0.5, 0.5], ["H", "4i", 0, 0.5, 0.226]], "relaxed_in": "r²SCAN", "starting_structure": "a calculated one, made by putting other elements into a structure from the Materials Project or the Crystallography Open Database and relaxing it with the learned potential PET-OMat"}, "ground_state": {"method": "r²SCAN", "program": "dft", "energy_above_hull_meV_per_atom": 36, "band_gap_eV": 3.13, "magnetic_order": "none"}, "notes_on_the_results": {"notes": ["Spin–orbit coupling doesn't change the gap in r²SCAN on this structure, and so is taken not to change HSE06's."]}, "run_times": {"this_property": ["HSE06 single point with band energies (9 atoms, 75 k-points, bands at 4 k-points): 23 s on 16 vCPUs (Intel Xeon).", "r²SCAN+SOC single point with band energies (9 atoms, 72 k-points, with a search for the band edges over many further k-points): 5 s on 16 vCPUs (Intel Xeon).", "Together these used 7.5 vCPU-minutes.", "Of these, the runs added for a study of the band edges with spin–orbit coupling (methods run: r²SCAN+SOC) used 80 vCPU-seconds.", "A calculation may also rest on runs that weren't added for it."]}}